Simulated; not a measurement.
{"formula": "Sr2N", "space_group": "R-3m", "property": "relaxed structure and formation energy", "method": {"name": "r²SCAN+rVV10", "program": "dft", "known_error": "On layered crystals in our tests, it missed measured formation enthalpies by 0.08 eV per atom and volumes by 1.9% on average. Its competing phases and elements may have used any of our builds. Put on one zero, their energies agreed within 0.13 meV per atom in nine of ten, but about one magnetic run in fifty ended in another state."}, "notes": ["A learned potential took the relaxation's first steps, and DFT finished it. No distortion of lower symmetry was looked for, except any that an order of spins or orbitals brings, so the crystal may be unstable against one.", "The hull is built from a list of measured and predicted phases of these elements, in the same method. Most of those were relaxed by a learned potential and then loosely by DFT, which in a few left the potential's cell as it was.", "The states at the Fermi level are averaged over about 0.1 eV.", "The formation energy is relative to fcc Sr (ferromagnetic in r²SCAN+rVV10, unlike the real metal; the moments lower that metal by about 8 meV per Sr atom) and N₂ molecules."], "values": {"formation_energy_eV_per_atom": -0.724, "energy_above_hull_meV_per_atom": 0, "cohesive_energy_eV_per_atom": 3.62, "band_gap_eV": 0.0, "states_at_fermi_level_per_eV_per_atom": 0.29, "unenhanced_sommerfeld_coefficient_mJ_per_K2_per_mol_of_atoms": 0.69, "density_g_per_cm3": 3.57, "volume_Å3_per_atom": 29.31, "magnetic_order": "none", "dimensions_of_bonding": 2, "is_polar": false, "nearest_neighbours_Å": {"Sr–N": 2.59}, "neighbours": {"Sr": "3 N at 2.59 Å [SrN₃, with angles of 95°]", "N": "6 Sr at 2.59 Å [NSr₆ octahedron, angles 85 to 95°]"}, "shortest_distances_of_other_pairs_Å": {"Sr–Sr": 3.51}, "lowest_mixture_of_other_formulas": [{"formula": "Sr3N2", "space_group": "Ia-3", "share_of_atoms": 0.556, "formation_energy_eV_per_atom": -0.715, "structure_is_from": "the Materials Project"}, {"formula": "Sr3N", "space_group": "P6_3/mcm", "share_of_atoms": 0.444, "formation_energy_eV_per_atom": -0.525, "structure_is_by_analogy": true}], "energy_above_that_mixture_meV_per_atom": -94}, "measured": ["The measured bulk modulus is 33 ± 3 GPa, compressed without a pressure medium, at room temperature, by x-ray diffraction under pressure, on a powder (Vajenine et al., Comptes Rendus Chimie, 2005).", "Measured: density 3.547 g/cm³ (X-ray)."], "structure": {"cell": {"a": 3.818, "c": 20.894}, "sites": [["Sr", "6c", 0, 0, 0.2681], ["N", "3a", 0, 0, 0]], "relaxed_in": "r²SCAN+rVV10", "before_relaxation": {"source": "a calculated one from the Materials Project", "space_group": "R-3m", "cell": {"a": 3.841, "c": 20.995}, "sites": [["Sr", "6c", 0, 0, 0.2683], ["N", "3a", 0, 0, 0]]}}, "notes_on_the_results": {"notes": ["Through its 3 N, Sr shares edges with 3 Sr, and corners with 9 Sr (Sr–N–Sr 95 to 180°).", "The strongest bonds, judged by their lengths, form layers, and the shortest contact between those is Sr–Sr at 4.78 Å.", "Another structure of this formula, one built by analogy with a form of Eu₂N, in space group Fd-3m, lies 36 meV per atom above the crystal.", "The relaxed crystal is itself among the listed phases, one from the Materials Project, and the Materials Project or the COD lists a sample in its space group.", "No moments survive from a start with parallel spins."]}, "run_times": {"relaxation_and_ground_state": ["r²SCAN+rVV10 single point, 3 runs (3 atoms): from 5 s (400 k-points, light settings) to 8 s (400 k-points, spin-polarised, light settings) on 4 vCPUs (AMD EPYC), summing to 21 s.", "r²SCAN+rVV10 relaxation (3 atoms, 500 k-points, 6 steps): 26 s on 4 vCPUs (AMD EPYC).", "r²SCAN+rVV10 relaxation (3 atoms, 2,916 k-points, 5 steps): 11 s on 16 vCPUs (AMD EPYC).", "r²SCAN+rVV10 single point with band energies (3 atoms, 500 k-points, bands at 300 k-points): 9 s on 4 vCPUs (AMD EPYC).", "Together these used 6.7 vCPU-minutes."]}}